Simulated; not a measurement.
{"formula": "GaVO4", "space_group": "Cmcm", "property": "point defect", "of": {"defect": "interstitial O"}, "method": {"name": "r²SCAN supercell at one k-point, searched from several starting structures in PBEsol, corrected for its size, and set against HSE06's band edges", "program": "VASP 6.6.1, with our DFT code for the band edges and the permittivity, and pydefect 0.10.1 for the correction", "known_error": "This sort of defect wasn't checked systematically, but donors' levels deeper than 0.1 eV were 0.4 eV from measured ones on average, and anion vacancies' 0.6 eV; formation energies were 0.5 eV off for Schottky and Frenkel pairs, nearly all in halides, and a like calculation of neutral oxygen vacancies was 0.8 eV off."}, "notes": ["Charges from +2 to −2 were calculated, in a supercell of 96 atoms whose images lie 11.2 Å apart. There, at one mean-value k-point, away from Γ, VASP relaxed 16 defect structures with PBEsol, and then, with r²SCAN, the best at each charge that the defect held. A relaxation stops, often at its first step in the second functional, once it is predicted to gain under 4 meV more in the first or 8 meV in the second, and that gain is counted. One that runs out of steps may have up to 50 meV left. The size correction (after Kumagai and Oba) uses a static permittivity of 8.9 to 12.8 by axis.", "O₂ is taken as no richer than at 1000 K and 1 bar, and all else is at 0 K.", "Each charge's spin was chosen in PBEsol, at a k-point that splits degenerate levels, so a higher one may be the true one. Only its likeliest places were calculated, so a lower one may have been missed. Only the nearest neighbours are listed, so longer bonds may be left out. In such a compound of V, HSE06's gap may be too wide as well as too narrow, and the levels' depths err with it. The edges' error also passes into the formation energies of charged states, and of those with a shallow or localised carrier.", "The remaining notes are on the crystal's structure and ground state.", "In our tests on thirteen oxides of pentavalent V, the gap in r²SCAN was from 13% narrower than the measured one to 30% wider, and more often wider."], "caution": "Some of these results are doubtful; see the notes after them.", "values": {"host_band_gap_eV": 4.76, "stable_charges": [1, 0, -2], "further_charges_may_be_stable": true, "transition_levels": [{"charges": "+1/0", "above_valence_band_eV": 1.59, "below_conduction_band_eV": 3.18}, {"charges": "0/-2", "above_valence_band_eV": 3.34, "below_conduction_band_eV": 1.42}], "formation_energy_with_fermi_level_at_valence_band_top_eV": {"+1": 1.47, "0": 3.05, "-1": 6.86, "-2": 9.73}, "formation_energy_with_fermi_level_in_mid_gap_eV": 3.05, "growth_for_these_energies": {"favours_the_defect": "most", "chemical_potentials_from_elements_at_0_K_eV": {"O": -1.1}, "in_equilibrium_with": ["O₂ gas at 1000 K and 1 bar"]}, "opposite_growth": {"chemical_potentials_from_elements_at_0_K_eV": {"O": -1.7}, "in_equilibrium_with": ["solid Ga₂O₃ from the Materials Project", "solid V₆O₁₃ from the Materials Project"], "adds_to_formation_energy_eV": 0.6}, "unpaired_electrons": {"+1": 1, "0": 0, "-2": 0}, "capture_of_a_carrier": {"charge_before": -2, "captures": "hole", "zero_phonon_line_eV": 2.87, "relaxation_energy_eV": 0.96, "mean_phonon_energy_meV": 66, "huang_rhys_factor": 14.5, "classical_barrier_to_nonradiative_capture_eV": 0.96, "emission_peak_if_radiative_eV": 1.91, "emission_width_at_300_K_eV": 0.64}}, "structure": {"cell": {"a": 5.576, "b": 8.194, "c": 6.017}, "sites": [["Ga", "4a", 0, 0, 0], ["V", "4c", 0, 0.3579, 0.25], ["O", "8f", 0, 0.238, 0.0297], ["O", "8g", 0.2338, 0.9794, 0.25]], "relaxed_in": "r²SCAN", "starting_structure": "a calculated one from the Alexandria database"}, "ground_state": {"method": "r²SCAN", "program": "our DFT code", "energy_above_hull_meV_per_atom": 0, "magnetic_order": "none"}, "notes_on_the_results": {"notes": ["Aligned by the mean electrostatic potential, HSE06's valence-band top lies 0.72 eV below r²SCAN's, and its conduction-band bottom 0.52 eV above r²SCAN's, whose gap is 3.52 eV with the supercell's settings. Unless it is said below, a deep level stays put while those edges move, so its depth changes by that edge's shift.", "The level (0/−2) takes more than one electron at once (negative U), and there the charge −1 lies 0.47 eV higher.", "At a charge of −2, it has 2 V at 1.76 Å. At a charge of 0, it has 1 O at 1.48 Å. At a charge of +1, with one unpaired electron and 78% of the atoms' spin on two O, it has 1 O at 1.33 Å.", "At a charge of +2 it or the atoms near it can rearrange, but the best such structure that was found seems to miss being stable by 0.03 eV (which isn't settled) where it comes nearest: it has 1 O at 1.31 Å.", "From its element at 0 K, whatever else that would form, it costs 1.10 eV less.", "At a charge of −2 the defect can capture a hole from the valence-band top, which frees 2.87 eV. The atoms then move, by 2.4 amu^½ Å in mass-weighted distance, and give 0.96 eV to phonons, so the emission peaks at 1.91 eV. Of that relaxation, 0.25 eV is the correction for the cell's size, mostly for the ions' polarisation beyond it. The motion and its forces are only those within the cell. By the forces that set off that motion, the phonons' mean energy is 66 meV, and so the Huang–Rhys factor is 15. That makes the band 0.59 eV wide at half its height in the cold, and 0.64 eV at 300 K. The two states' parabolas cross 0.96 eV up, which is the classical barrier to capture without light. Any error in HSE06's gap passes into these energies. This capture is at the level (−1/−2), 2.87 eV above the valence-band top and 1.89 eV below the conduction-band bottom. That isn't among the levels above, since the state at a charge of −1 seems to miss being stable by 0.47 eV (which isn't settled) where it comes nearest. In that state, with one unpaired electron and 59% of the atoms' spin on one O, it has 2 V at 1.88 Å and 2 O at 2.26 to 2.29 Å. Stiff modes rule the phonons' mean energy, so the Huang–Rhys factor is a lower bound. The hole is taken from its band's edge, though by this method it first traps itself in this crystal, by 0.16 eV, which would lower the zero-phonon line by as much. In our tests in GaN, this method's emission peaks were 0.15 to 0.9 eV too low.", "This method gives each carrier all of its band edge's move from r²SCAN to HSE06, or none of it, though a carrier may really take a part. Carriers that several atoms near the defect share are given none, which may leave the calculated state too low at a charge of +2 and +1. So the energy at a charge of +2 turns on that, and isn't settled.", "These numbers aren't settled, and are only for information. With the Fermi level at the valence-band top, the formation energy came out at 1.50 eV at a charge of +2."]}, "run_times": {"this_property": ["Our DFT code, r²SCAN single point (12 atoms, 60 k-points): 12 s on 4 vCPUs (Intel Xeon).", "Our DFT code, HSE06 single point with band energies (12 atoms, 45 k-points, bands at 3 k-points): 28 s on 16 vCPUs (AMD EPYC).", "Our DFT code, r²SCAN single point with band energies (12 atoms, 180 k-points, bands at 4 k-points): 15 s on 4 vCPUs (Intel Xeon).", "Our DFT code, r²SCAN DFPT Γ-point phonons, permittivity and Born charges with their ground state (12 atoms, 60 k-points, further k-points of its own for the field's response): 12 s on 16 vCPUs (AMD EPYC).", "pydefect, finite-size charge corrections, 17 runs: 2 to 4 s each on 4 vCPUs, summing to 46 s.", "Its runs, timed or not, include those on the perfect crystal, and any on an element, but not those behind its hull of competing phases."]}}